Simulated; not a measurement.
{"formula": "GdTmH2Cl4", "space_group": "P-6m2", "property": "magnetic ground state among collinear orders", "method": {"name": "r²SCAN+rVV10", "program": "our DFT code", "known_error": "On compounds whose moments are Gd's in our tests, it told rightly whether a magnet has a net moment or is an antiferromagnet in 74 of 88, and gave a net moment to 14 of the 68 antiferromagnets. Its competing phases and elements may have used any of our builds. Put on one zero, their energies agreed within 0.13 meV per atom in nine of ten, but about one magnetic run in fifty ended in another state."}, "notes": ["The moments are spins alone, and a site's is that within a sphere whose radius is about 0.4 of its atom's shortest bond.", "Tm is calculated as trivalent, with its 4f electrons held in the core, so their moment and levels are left out. Its PAW file is pslibrary's, regenerated with an added f projector that was set by agreement with VASP.", "Tm's empty 4f level may really lie below the conduction band, and narrow the gap.", "The gap in r²SCAN+rVV10 is usually too narrow, unless a real 4f level lies inside it.", "The nearest spins form triangles, whose three spins can't all be opposed. So a non-collinear order, which this search leaves out, may be lower."], "caution": "Some of these results are doubtful; see the notes after them.", "values": {"magnetic_order_without_the_4f_moments_of_Tm": "antiferromagnetic", "kind_of_order_is_decided_in_this_method": true, "net_moment_without_the_4f_moments_of_Tm_μB_per_formula_unit": 0.0, "site_moments_without_the_4f_moments_of_Tm_μB": {"Gd": [6.81, -6.81]}, "list_of_orders": [{"order": "the ground state's order (spins opposed in 2/3 of the Gd–Gd pairs at 3.71 Å, 2/3 at 6.43 Å and all at 12.93 Å)", "energy_meV_per_magnetic_atom": -3.8}, {"order": "spins opposed in 2/3 of the Gd–Gd pairs at 3.71 Å, 2/3 at 6.43 Å and none at 12.93 Å", "energy_meV_per_magnetic_atom": -3.8}, {"order": "spins opposed in 2/3 of the Gd–Gd pairs at 3.71 Å, 1/3 at 6.43 Å and none at 12.93 Å", "energy_meV_per_magnetic_atom": -3.8}, {"order": "spins opposed in 1/3 of the Gd–Gd pairs at 3.71 Å, 2/3 at 6.43 Å and none at 12.93 Å", "energy_meV_per_magnetic_atom": -1.8}, {"order": "parallel spins", "energy_meV_per_magnetic_atom": 0}]}, "structure": {"cell": {"a": 3.712, "c": 12.933}, "sites": [["Gd", "1a", 0, 0, 0], ["Tm", "1b", 0, 0, 0.5], ["H", "1c", "1/3", "2/3", 0], ["H", "1f", "2/3", "1/3", 0.5], ["Cl", "2h", "1/3", "2/3", 0.3675], ["Cl", "2i", "2/3", "1/3", 0.1379]], "relaxed_in": "r²SCAN+rVV10", "starting_structure": "a calculated one from the Open Quantum Materials Database"}, "ground_state": {"method": "r²SCAN+rVV10", "program": "our DFT code", "energy_above_hull_meV_per_atom": 6}, "notes_on_the_results": {"notes": ["By their coarse meshes of k-points, the list's energies can be several meV off.", "Spins are opposed in 2/3 of the Gd–Gd pairs at 3.71 Å. The spins form alternating (101) layers, 3.1 Å apart.", "This is the lowest state found from six collinear starts. The list's distances and energies, per Gd, are from rougher runs with fewer k-points, on the structure relaxed from parallel spins. With the full k-points, and relaxed only where that promised a gain, this state lies 3.8 meV per Gd below parallel spins. Relaxing this order promised next to no gain, so its structure is the one to which the parallel start relaxed. The list leaves out further states, from 0.0 up."]}}